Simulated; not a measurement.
{"formula": "C13H18BF4NO2", "space_group": "P2_1", "property": "Bader charges", "method": {"name": "r²SCAN+rVV10, with Bader's analysis of the density", "program": "our DFT code", "known_error": "In our tests on over 100 crystals, our DFT code's and VASP's mean charges of an element differed by 0.01 e in the median, and by about 0.3 e at most, in perchlorates, where our DFT code's match a calculation with all the electrons."}, "notes": ["Sites are numbered by element in the order of the structure's list, and are given only where an element's atoms differ by 0.05 e or more.", "A Bader charge is not an oxidation state: in a salt it's usually smaller, and in an alloy it also counts how the atoms share the space.", "Our own script averages the atoms' charges, and gives any maximum of the density on a bond between two like atoms of a non-metal or metalloid to those atoms.", "The remaining notes are on the crystal's structure and ground state.", "In a crystal of molecules, the gap in r²SCAN+rVV10 was typically 35 to 45% narrower than by G₀W₀ in our tests."], "values": {"mean_charges_e": {"C": 0.17, "H": 0.13, "B": 2.52, "O": -1.2, "N": -1.11, "F": -0.86}, "charges_of_unlike_sites_e": {"C1": 0.01, "C2": -0.04, "C3": 0.3, "C4": -0.06, "C5": 0.02, "C6": -0.04, "C7": -0.02, "C8": 0.04, "C9": 0.02, "C10": 1.65, "C11": -0.05, "C12": -0.04, "C13": 0.41, "H1": 0.07, "H2": 0.48, "H3": 0.02, "H4": 0.06, "H5": 0.52, "H6": 0.06, "H7": 0.08, "H8": 0.51, "H9": -0.01, "H10": 0.04, "H11": 0.05, "H12": 0.07, "H13": 0.06, "H14": 0.04, "H15": 0.08, "H16": 0.05, "H17": 0.03, "H18": 0.05, "O1": -1.24, "O2": -1.16}, "mean_basin_volumes_Å3": {"C": 9.3, "H": 5.9, "B": 1.0, "O": 15.6, "N": 11.7, "F": 15.6}}, "structure": {"cell": {"a": 5.472, "b": 7.37, "c": 17.045, "beta": 90.89}, "sites": [["C", "2a", 0.0242, 0, 0.2865], ["C", "2a", 0.0001, 0.7884, 0.9445], ["C", "2a", 0.0097, 0.2841, 0.3479], ["C", "2a", -0.0013, 0.7352, 0.8663], ["C", "2a", 0.0697, 0.088, 0.3667], ["C", "2a", 0.1959, 0.743, 0.9937], ["C", "2a", 0.1933, 0.6369, 0.8355], ["C", "2a", 0.2049, 0.5959, 0.7491], ["C", "2a", 0.2322, 0.7714, 0.6969], ["C", "2a", 0.291, 0.945, 0.7393], ["C", "2a", 0.3882, 0.6413, 0.9643], ["C", "2a", 0.386, 0.5889, 0.8859], ["C", "2a", 0.417, 0.6091, 0.1881], ["H", "2a", 0.0026, 0.354, 0.7103], ["H", "2a", 0.0416, 1.0364, 0.599], ["H", "2a", 0.0588, 0.5351, 0.5903], ["H", "2a", 0.1511, 0.3663, 0.0328], ["H", "2a", 0.137, 0.8645, 0.5445], ["H", "2a", 0.155, 0.2725, 0.1713], ["H", "2a", 0.1491, 0.3431, 0.3105], ["H", "2a", 0.1602, 0.4058, 0.4473], ["H", "2a", 0.182, 0.0251, 0.2494], ["H", "2a", 0.1964, 0.7864, 0.0545], ["H", "2a", 0.2547, 0.0675, 0.3893], ["H", "2a", 0.2325, 0.5857, 0.1659], ["H", "2a", 0.3791, 0.7462, 0.6555], ["H", "2a", 0.3645, 0.511, 0.7391], ["H", "2a", 0.4206, 0.7216, 0.2295], ["H", "2a", 0.456, 0.1346, 0.8593], ["H", "2a", 0.461, 0.0128, 0.137], ["H", "2a", 0.4587, 0.1028, 0.9981], ["B", "2a", 0.4986, 0.1994, 0.5722], ["O", "2a", 0.1515, 0.0725, 0.7433], ["O", "2a", 0.4854, 0.4443, 0.2285], ["N", "2a", 0.0038, 0.9061, 0.5825], ["F", "2a", 0.2804, 0.2294, 0.5296], ["F", "2a", 0.2985, 0.7319, 0.476], ["F", "2a", 0.4921, 0.5154, 0.4056], ["F", "2a", 0.4931, 0.81, 0.3624]], "relaxed_in": "r²SCAN+rVV10", "starting_structure": "a measured one from the Crystallography Open Database"}, "ground_state": {"method": "r²SCAN+rVV10", "program": "our DFT code", "energy_above_hull_meV_per_atom": 127, "magnetic_order": "none"}, "notes_on_the_results": {"notes": ["The basins leave out 3% of the cell, where the density is under 0.001 electrons per bohr³.", "The remaining notes are on the crystal's structure and ground state.", "Its volume ends 5% smaller than in the measured structure from which it began. The calculation leaves out thermal and zero-point expansion."]}, "run_times": {"this_property": ["Our DFT code, r²SCAN+rVV10 single point with Bader charges (78 atoms, 75 k-points): 54 s on 16 vCPUs (Intel Xeon)."]}}